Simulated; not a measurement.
{"formula": "BaAu2GeS4", "space_group": "I222", "property": "second-order optical susceptibility", "method": {"name": "r²SCAN perturbation theory to third order, for the electrons at low frequency with the ions held, on the structure from r²SCAN+rVV10", "program": "The DFT code, with our own scripts for the figures over directions", "known_error": "In our tests on CdTe, ZnGeP₂, GaAs and ZnO, whose gaps in r²SCAN are under 1.5 eV, the largest entries were 1.2, 1.2, 1.35 and 3.2 times those measured with infrared light (ZnO's by Zu et al., arXiv:2304.14532), and a smaller entry was far rougher."}, "notes": ["The response has local fields but no excitons, and keeps r²SCAN's own gap, which is about 1.1 eV on its k-mesh, though a mesh can miss the band edges.", "d is half of χ⁽²⁾, in Voigt's notation with x, y and z along a, b and c. Symmetry, and Kleinman's at low frequency, gives the entries that aren't listed, and all change sign in the inverted crystal.", "A powder's d is Kurtz and Perry's root mean square over orientations, which ignores phase matching. The largest d is a size, without its sign.", "The values leave out spin–orbit coupling."], "caution": "The crystal's structure or ground state is in some doubt; see the notes after the results.", "structure": {"cell": {"a": 6.365, "b": 7.697, "c": 8.048}, "sites": [["Ba", "2a", 0, 0, 0], ["Au", "4j", 0, 0.5, 0.1805], ["Ge", "2c", 0, 0, 0.5], ["S", "8k", 0.1976, 0.1696, 0.6636]], "relaxed_in": "r²SCAN+rVV10", "starting_structure": "a calculated one, made by putting other elements into a structure from the Materials Project or the Crystallography Open Database and relaxing it with the learned potential PET-OMat"}, "values": {"powder_d_pm_per_V": 11.9, "largest_d_with_pump_and_harmonic_polarised_alike_pm_per_V": 16.2, "light_polarised_for_that_d": "at θ = 55° from z and φ = 45° from x", "d_pm_per_V": {"d14": 14.0}, "refractive_indices_for_light_polarised": {"along a": 2.642, "along b": 2.461, "along c": 2.391}, "miller_ratio_pm_per_V": 0.082}, "ground_state": {"method": "r²SCAN+rVV10", "program": "dft", "energy_above_hull_meV_per_atom": 16, "magnetic_order": "none"}, "notes_on_the_results": {"notes": ["Miller's ratio is the powder's d over the cube of the mean linear susceptibility. The run bounds its own numerical error at 0.04 pm/V in an entry of d.", "The remaining notes are on the crystal's structure and ground state.", "The crystal lies 16 meV per atom above another structure of this formula, one built by analogy with a form of BaAu₂SnS₄, in space group C222_1.", "At its size, the gap in r²SCAN+rVV10 is typically 20 to 40% too narrow, by our tests, and can be under half the real one."]}, "run_times": {"this_property": ["r²SCAN DFPT Raman tensors and χ⁽²⁾ with their ground state (8 atoms, 4×4×4 k-mesh, 7×7×7 k-mesh for the density and further k-points of its own for the field's response): 4.2 min on 16 vCPUs (Intel Xeon)."]}}